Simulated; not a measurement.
{"formula": "SrCd3O4", "space_group": "Cmmm", "property": "relaxed structure and formation energy", "method": {"name": "r²SCAN", "program": "dft", "known_error": "On oxides and halides in our tests, it missed measured formation enthalpies by 0.07 eV per atom and volumes by 1% on average. Its competing phases and elements may have used any of our builds. Put on one zero, their energies agreed within 0.13 meV per atom in nine of ten, but about one magnetic run in fifty ended in another state."}, "notes": ["A learned potential took the relaxation's first steps, and DFT finished it. No distortion of lower symmetry was looked for, except any that an order of spins or orbitals brings, so the crystal may be unstable against one.", "The hull is built from a list of measured and predicted phases of these elements, in the same method. Most of those were relaxed by a learned potential and then loosely by DFT, which in a few left the potential's cell as it was.", "A label such as Cd1 counts that element's sites, in the structure's order.", "The formation energy is relative to fcc Sr (ferromagnetic in r²SCAN, unlike the real metal; the moments lower that metal by about 8 meV per Sr atom), hcp Cd and O₂ molecules.", "Our list of phases has no other structure of this formula, so none was compared.", "The gap of an oxide of Zn, Cd, In or tetravalent Sn in r²SCAN is often half the real one."], "caution": "Some of these results are doubtful; see the notes after them.", "structure": {"cell": {"a": 6.768, "b": 9.601, "c": 3.43}, "sites": [["Sr", "2a", 0, 0, 0], ["Cd", "2b", 0.5, 0, 0], ["Cd", "4f", 0.25, 0.25, 0.5], ["O", "4h", 0.2612, 0, 0.5], ["O", "4i", 0, 0.2567, 0]], "relaxed_in": "r²SCAN", "before_relaxation": {"source": "a calculated one, made by putting other elements into a structure from the Materials Project or the Crystallography Open Database and relaxing it with the learned potential PET-OMat", "space_group": "Cmmm", "cell": {"a": 6.868, "b": 9.753, "c": 3.479}, "sites": [["Sr", "2a", 0, 0, 0], ["Cd", "2b", 0.5, 0, 0], ["Cd", "4f", 0.25, 0.25, 0.5], ["O", "4h", 0.2599, 0, 0.5], ["O", "4i", 0, 0.2562, 0]]}}, "values": {"formation_energy_eV_per_atom": -1.668, "energy_above_hull_meV_per_atom": 22, "cohesive_energy_eV_per_atom": 3.71, "band_gap_eV": 0.66, "gap_is_direct": true, "least_direct_gap_eV": 0.66, "density_g_per_cm3": 7.28, "volume_Å3_per_atom": 13.93, "magnetic_order": "none", "dimensions_of_bonding": 3, "is_polar": false, "nearest_neighbours_Å": {"Cd–O": 2.34, "Sr–O": 2.46}, "neighbours": {"Sr": "6 O at 2.46 Å [SrO₆ octahedron]", "Cd1": "6 O (2 at 2.34 and 4 at 2.36 Å) [CdO₆ octahedron, angles 87 to 93°]", "Cd2": "6 O (2 at 2.40 and 4 at 2.41 Å) [CdO₆ octahedron]", "O1": "4 Cd (2 at 2.36 and 2 at 2.40 Å) and 2 Sr at 2.46 Å", "O2": "5 Cd (1 at 2.34 and 4 at 2.41 Å) and 1 Sr at 2.46 Å"}, "shortest_distances_of_other_pairs_Å": {"Sr–Cd": 3.38, "Cd–Cd": 3.38, "Sr–Sr": 3.43}, "lowest_mixture_of_other_formulas": [{"formula": "CdO", "space_group": "Fm-3m", "share_of_atoms": 0.5, "formation_energy_eV_per_atom": -1.257, "structure_is_from": "the Materials Project"}, {"formula": "SrCdO2", "space_group": "Pnma", "share_of_atoms": 0.5, "formation_energy_eV_per_atom": -2.124, "structure_is_by_analogy": true}], "energy_above_that_mixture_meV_per_atom": 22}, "notes_on_the_results": {"notes": ["With a gap as narrow as this crystal's, r²SCAN can put the wrong valley lowest, as it does in Ge.", "Through its 6 O, Sr shares edges with 2 Sr and 10 Cd, and corners with 6 Cd. Through its 6 O, Cd1 shares edges with 2 Sr and 10 Cd, and corners with 6 Sr. Through its 6 O, Cd2 shares edges with 4 Sr and 8 Cd, and corners with 6 Cd (Cd–O–Cd 176 to 177°).", "The relaxed crystal is itself among the listed phases, one built by analogy with a form of CaCd₃O₄.", "No moments survive from a start with parallel spins.", "The band gap is direct, at Γ. The valence bands are as high at the zone-boundary point k = (0, 1, 0.5), to within 0.01 eV. Here k is in the reciprocal axes of the conventional cell."]}, "run_times": {"relaxation_and_ground_state": ["r²SCAN single point, 3 runs (8 atoms): from 5 s (105 k-points, spin-polarised) to 11 s (384 k-points) on 4 vCPUs, summing to 25 s.", "r²SCAN relaxation (8 atoms, 150 k-points, 4 steps): 11 s on 4 vCPUs (Intel Xeon 6975P-C).", "r²SCAN single point with band energies (8 atoms, 224 k-points, bands at 188 k-points): 6 s on 16 vCPUs (AMD EPYC).", "r²SCAN single point with band energies (8 atoms, 224 k-points, bands at 8 k-points): 20 s on 4 vCPUs (Intel Xeon Platinum 8259CL).", "Together these used 5.3 vCPU-minutes."]}}